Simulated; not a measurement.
{"formula": "TbMn6Ge6", "space_group": "P6/mmm", "property": "relaxed structure and formation energy", "method": {"name": "r²SCAN", "program": "our DFT code", "known_error": "On magnetic metals in our tests, it missed measured formation enthalpies by 0.08 eV per atom and volumes by 2% on average. Its competing phases and elements may have used one too. Put on one zero, their energies agreed within 0.13 meV per atom in nine of ten, but about one magnetic run in fifty ended in another state."}, "notes": ["A learned potential took the relaxation's first steps, and DFT finished it. No distortion of lower symmetry was looked for, except any that an order of spins or orbitals brings, so the crystal may be unstable against one.", "The hull is built from a list of measured and predicted phases of these elements, in the same method. Most of those were relaxed by a learned potential and then loosely by DFT, which in a few left the potential's cell as it was.", "The states at the Fermi level are averaged over about 0.1 eV.", "A label such as Ge1 counts that element's sites, in the structure's order.", "Tb is calculated as trivalent, with its 4f electrons held in the core, so their moment and levels are left out. Its PAW file is pslibrary's, regenerated with an added f projector that was set by agreement with VASP.", "Holding 4f in the core leaves false steps in formation energy from one lanthanide to the next. The energy above the hull mostly cancels these steps. A frozen 4f shell overstates the lanthanides' contraction. In our r²SCAN tests against measured cells, insulators' volumes were typically 2% too large with Pr or Nd and 1 to 2% too small with Dy to Tm, against 0.5% too large with Y, La or Lu.", "r²SCAN can give a metal moments that are too large, or that the real one lacks, and can choose the wrong order."], "structure": {"cell": {"a": 5.185, "c": 8.147}, "sites": [["Tb", "1a", 0, 0, 0], ["Mn", "6i", 0.5, 0, 0.2517], ["Ge", "2c", "1/3", "2/3", 0], ["Ge", "2d", "1/3", "2/3", 0.5], ["Ge", "2e", 0, 0, 0.3448]], "relaxed_in": "r²SCAN", "before_relaxation": {"source": "a calculated one from the Materials Project", "space_group": "P6/mmm", "cell": {"a": 5.168, "c": 8.173}, "sites": [["Tb", "1a", 0, 0, 0], ["Mn", "6i", 0.5, 0, 0.252], ["Ge", "2c", "1/3", "2/3", 0], ["Ge", "2d", "1/3", "2/3", 0.5], ["Ge", "2e", 0, 0, 0.3443]]}}, "values": {"formation_energy_eV_per_atom": -0.288, "energy_above_hull_meV_per_atom": 38, "band_gap_eV": 0.0, "states_at_fermi_level_per_eV_per_atom": 0.26, "unenhanced_sommerfeld_coefficient_mJ_per_K2_per_mol_of_atoms": 0.61, "density_g_per_cm3": 8.09, "volume_Å3_per_atom": 14.59, "magnetic_order_without_4f_moments": "antiferromagnetic", "kind_of_order_is_decided_in_this_method": true, "net_moment_without_4f_moments_μB_per_formula_unit": 0.0, "dimensions_of_bonding": 3, "is_polar": false, "nearest_neighbours_Å": {"Mn–Ge": 2.52, "Ge–Ge": 2.53, "Tb–Ge": 2.81}, "neighbours": {"Tb": "8 Ge (2 at 2.81 and 6 at 2.99 Å) and 12 Mn at 3.31 Å", "Mn": "6 Ge (2 at 2.52, 2 at 2.54 and 2 at 2.70 Å), 4 Mn at 2.59 Å and 2 Tb at 3.31 Å", "Ge1": "6 Mn at 2.54 Å, 3 Tb at 2.99 Å and 3 Ge at 2.99 Å", "Ge2": "6 Mn at 2.52 Å and 3 Ge at 2.99 Å", "Ge3": "1 Ge at 2.53 Å, 6 Mn at 2.70 Å and 1 Tb at 2.81 Å"}, "lowest_mixture_of_other_formulas": [{"formula": "Mn5Ge3", "space_group": "P6_3/mcm", "share_of_atoms": 0.492, "formation_energy_eV_per_atom": -0.193, "structure_is_from": "the Materials Project"}, {"formula": "TbMn2Ge2", "space_group": "I4/mmm", "share_of_atoms": 0.385, "formation_energy_eV_per_atom": -0.6, "structure_is_from": "the Materials Project"}, {"formula": "Ge", "share_of_atoms": 0.123}], "energy_above_that_mixture_meV_per_atom": 38}, "notes_on_the_results": {"notes": ["The formation energy is relative to hcp Tb (taken without spin, though weak 5d moments would lower it by about 20 meV per atom), antiferromagnetic δ-Mn (lower in r²SCAN than its usual form) and diamond Ge.", "Another structure of this formula, one built by analogy with a form of TbFe₆Ge₆, in space group Cmcm, lies 8 meV per atom above the crystal.", "The relaxed crystal is itself among the listed phases, one from the Materials Project, and the Materials Project or the COD lists a sample in its space group."]}, "run_times": {"relaxation_and_ground_state": ["The learned potential PET-OMat, first guess at the structure, which DFT may not use (13 atoms): 10 s on 4 vCPUs (AMD EPYC).", "Our DFT code, r²SCAN single point, 7 runs (13 atoms): from 10 s (75 k-points, spin-polarised) to 39 s (320 k-points, spin-polarised, light settings) on 4 vCPUs (AMD EPYC), summing to 2.5 min.", "Our DFT code, r²SCAN single point, 19 runs (spin-polarised): from 9 s (13 atoms, 600 k-points) to 58 s (26 atoms, 256 k-points, light settings) on 16 vCPUs (AMD EPYC), summing to 8.0 min.", "Our DFT code, r²SCAN relaxation, 5 runs (spin-polarised): from 10 s (13 atoms, 245 k-points, 6 steps) to 34 s (26 atoms, 147 k-points, 5 steps) on 16 vCPUs (AMD EPYC), summing to 2.1 min.", "Our DFT code, r²SCAN single point with band energies (26 atoms, 300 k-points, bands at 78 k-points, spin-polarised): 67 s on 16 vCPUs (AMD EPYC).", "Together these used 3.2 vCPU-hours."]}}